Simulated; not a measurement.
{"formula": "K2RuONI5", "space_group": "Pnma", "property": "Mössbauer parameters", "of": {"nucleus": "99Ru"}, "method": {"name": "r²SCAN+rVV10", "program": "dft", "known_error": "In our tests its isomer shifts missed 11 measured ones by 0.06 mm/s on average, of a range of 1.9."}, "notes": ["The parameters are for atoms at rest. Velocities are for the γ ray of 89.4 keV. The coupling is eQVzz, for the excited level's tabulated quadrupole moment Q of +231 mb (Stone, IAEA, INDC(NDS)-0833, 2021).", "The isomer shift is against Ru metal, from the density at the nucleus by a straight line that is fitted to the measured shifts of 11 sites. Four of those are complex ions, which we calculated in salts of our own choice. We haven't compared this nucleus's calculated couplings with measured ones.", "Spin–orbit coupling is left out, which can move the gradients at and beside I. In our tests it moved some heavy elements' by next to nothing, and Bi's in Bi₂Se₃ by over half.", "The remaining notes are on the crystal's structure and ground state.", "The gap of a halide in r²SCAN+rVV10 is typically 25 to 35% too narrow, by our tests.", "With spin–orbit coupling a gap in r²SCAN+rVV10 is usually too narrow, so it needn't be nearer the real one than the gap without."], "caution": "The crystal's structure or ground state is in some doubt; see the notes after the results.", "structure": {"cell": {"a": 14.663, "b": 11.529, "c": 7.714}, "sites": [["K", "8d", 0.1415, 0.0006, 0.1537], ["Ru", "4c", 0.1081, 0.25, 0.6816], ["O", "4c", 0.4673, 0.25, 0.0757], ["N", "4c", 0.0195, 0.25, 0.535], ["I", "4c", 0.0017, 0.25, 0.9735], ["I", "4c", 0.2218, 0.25, 0.4001], ["I", "4c", 0.261, 0.25, 0.8877], ["I", "8d", 0.1104, 0.0129, 0.6879]], "relaxed_in": "r²SCAN+rVV10", "starting_structure": "a calculated one from the Materials Project"}, "values": {"sites": {"Ru": {"isomer_shift_mm_per_s": -0.43, "quadrupole_coupling_mm_per_s": 0.3, "Vzz_1e21_V_per_m2": 3.83, "asymmetry": 0.06, "Vzz_axis": "towards a neighbouring N"}}}, "ground_state": {"method": "r²SCAN+rVV10", "program": "dft", "energy_above_hull_meV_per_atom": 59, "magnetic_order": "none"}, "notes_on_the_results": {"notes": ["By Löwdin's projections, Ru's d orbitals hold 6.99 electrons, and dxy + dx²−y² − (dxz + dyz)/2 − dz² is +0.66, with z along the axis of Vzz. These counts move charge from anions to cations, so they compare only between sites with like neighbours, and to about 0.03 electron. A positive imbalance makes Vzz more positive, but uneven p orbitals, which aren't counted, often outweigh it.", "The remaining notes are on the crystal's structure and ground state.", "The ground state's band edges weren't searched for again with spin–orbit coupling, so its gap with that may be too wide."]}, "run_times": {"this_property": ["r²SCAN+rVV10 single point with electric field gradients (40 atoms, 36 k-points): 68 s on 16 vCPUs (Intel Xeon).", "r²SCAN+rVV10 single point (40 atoms, 36 k-points): 43 s on 16 vCPUs (AMD EPYC).", "Together these used 30 vCPU-minutes."]}}